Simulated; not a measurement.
{"formula": "Cu2FeGaO4", "space_group": "P-3m1", "property": "electric field gradients and quadrupole couplings", "method": {"name": "r²SCAN+U (U = 2.5 eV on Fe)", "program": "dft", "known_error": "In our tests on 74 crystals, none a known magnet or with a U, 83 quadrupole couplings lay typically 10% from the measured ones, but small ones can be far off, and in four salts with nearly degenerate d orbitals Fe's Mössbauer splittings were mostly 1.6 to 3 times too large."}, "notes": ["The gradients are for atoms at rest. Vzz is the tensor's principal value of largest size. A coupling is the size of eQVzz/h, for the isotope's tabulated quadrupole moment Q (Stone, IAEA, INDC(NDS)-0833, 2021). A site's number counts its element's sites in the structure's order.", "The remaining notes are on the crystal's structure and ground state.", "r²SCAN binds monovalent Cu in oxides too weakly against divalent Cu and the metal, by about 0.1 eV for each Cu atom in our test against measurement. So it makes Cu₂O unstable against CuO and Cu, though the real one is stable.", "In our tests on oxides, the gap in r²SCAN with a U missed measured ones by 0.5 eV on average, and was about as often too wide as too narrow.", "r²SCAN+U can choose the wrong magnetic order, or give one to a crystal that really has none."], "structure": {"cell": {"a": 3, "c": 11.439}, "sites": [["Cu", "2d", "1/3", "2/3", 0.2511], ["Fe", "1a", 0, 0, 0], ["Ga", "1b", 0, 0, 0.5], ["O", "2d", "1/3", "2/3", 0.0915], ["O", "2d", "1/3", "2/3", 0.4129]], "relaxed_in": "r²SCAN+U (U = 2.5 eV on Fe)", "starting_structure": "a calculated one from the Open Quantum Materials Database"}, "values": {"sites": {"Cu": {"Vzz_1e21_V_per_m2": -8.06, "asymmetry": 0.0, "Vzz_axis": "along c (towards a neighbouring O)", "isotope": "63Cu", "quadrupole_coupling_size_MHz": 42.9, "highest_NQR_line_MHz": 21.4}, "Fe": {"Vzz_1e21_V_per_m2": 2.62, "asymmetry": 0.04}, "Ga": {"Vzz_1e21_V_per_m2": 3.35, "asymmetry": 0.03, "isotope": "69Ga", "quadrupole_coupling_size_MHz": 13.8, "highest_NQR_line_MHz": 6.92}, "O1": {"Vzz_1e21_V_per_m2": 3.5, "asymmetry": 0.0, "isotope": "17O", "quadrupole_coupling_size_MHz": 2.17, "highest_NQR_line_MHz": 0.65}, "O2": {"Vzz_1e21_V_per_m2": 1.55, "asymmetry": 0.0, "isotope": "17O", "quadrupole_coupling_size_MHz": 0.96, "highest_NQR_line_MHz": 0.288}}}, "ground_state": {"method": "r²SCAN+U", "program": "dft", "energy_above_hull_meV_per_atom": 9, "magnetic_order": "antiferromagnetic"}, "notes_on_the_results": {"notes": ["By Löwdin's projections, Cu's d orbitals hold 9.65 electrons, and dxy + dx²−y² − (dxz + dyz)/2 − dz² is +0.30, with z along the axis of Vzz. These counts move charge from anions to cations, so they compare only between sites with like neighbours, and to about 0.03 electron. A positive imbalance makes Vzz more positive, but uneven p orbitals, which aren't counted, often outweigh it.", "The gradients are those of the magnetic state, whose order, uneven filling of the orbitals or slight distortion can give a site a gradient or an asymmetry that the structure's symmetry forbids. Where it makes a site's atoms differ, the largest is given. Vzz runs from +3.21 to +3.50 at O1. An NQR line leaves out the hyperfine field of that order, which would split it."]}, "run_times": {"this_property": ["r²SCAN+U single point with electric field gradients (32 atoms, 192 k-points, spin-polarised): 87 s on 16 vCPUs (Intel Xeon).", "r²SCAN+U single point (32 atoms, 192 k-points, spin-polarised): 95 s on 16 vCPUs (AMD EPYC).", "Together these used 49 vCPU-minutes."]}}